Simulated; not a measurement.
{"formula": "NaClO3", "space_group": "P2_13", "property": "the elastic constants, and the bulk, shear and Young's moduli", "method": {"name": "small strains, starting from the crystal as relaxed in vdW-DF2", "program": "VASP 6.6.1", "run_in": "vdW-DF2", "as_run": ["VASP strained the relaxed crystal, in vdW-DF2."], "in_general": "The cell is strained slightly along each independent direction, its atoms are relaxed, and the elastic constants are read from the stresses, in the ground state's own method and magnetic order. The moduli are Hill's means for a dense polycrystal at 0 K. They say how a perfect crystal gives at first, and nothing of when it yields or breaks. Our DFT code, VASP or ABINIT gives the forces and stresses, and our own scripts fit the constants to them. Outside our DFT code they also relax the atoms, and they correct VASP's stress for its cutoff."}, "notes": ["VASP strained the relaxed crystal, in vdW-DF2."], "structure": {"cell": {"a": 6.635}, "sites": [["Na", "4a", 0.0688, 0.0688, 0.0688], ["Cl", "4a", 0.4162, 0.4162, 0.4162], ["O", "12b", 0.0034, 0.2007, 0.403]], "relaxed_in": "vdW-DF2", "starting_structure": "a measured one from the Crystallography Open Database"}, "values": {"bulk_modulus_in_GPa": 31, "shear_modulus_in_GPa": 16, "Young's_modulus_in_GPa": 41}, "notes_on_the_results": {"notes": ["Elastic constants in GPa (atoms relaxed under strains of about 1%): C₁₁ = 58.1, C₁₂ = 16.8, C₄₄ = 13.7.", "A polycrystal, by Hill's mean: bulk modulus 30.5 GPa, shear modulus 16.2 GPa, Young's modulus 41.2 GPa, Poisson's ratio 0.28."]}, "run_times": {"this_calculation": ["The learned potential PET-OMat, finite-difference Hessian to precondition DFT's relaxation, 3 runs (20 atoms): 12 s each on 4 vCPUs (Intel Xeon), summing to 36 s.", "VASP, vdW-DF2 relaxation in a fixed cell for the elastic constants, 3 runs (20 atoms, 54 k-points): from 62 s (2 steps) to 2.4 min (3 steps) on 32 vCPUs (AMD EPYC), summing to 5.6 min.", "Together these used 3.0 vCPU-hours."]}}